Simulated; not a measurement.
{"formula": "Pt2Au3", "space_group": "R-3m", "property": "electric field gradients and quadrupole couplings", "method": {"name": "r²SCAN", "program": "dft", "known_error": "These runs use's own PAW data, which differ from the ground state's."}, "notes": ["The gradients are for atoms at rest. Vzz is the tensor's principal value of largest size. A coupling is the size of eQVzz/h, for the isotope's tabulated quadrupole moment Q (Stone, IAEA, INDC(NDS)-0833, 2021). A site's number counts its element's sites in the structure's order.", "Spin–orbit coupling is left out, which can move the gradients at and beside Pt and Au. In our tests it moved some heavy elements' by next to nothing, and Bi's in Bi₂Se₃ by over half.", "We haven't compared a gradient at Pt with measurement, so the known error doesn't cover it."], "caution": "Some of these results are doubtful; see the notes after them.", "values": {"sites": {"Pt": {"Vzz_1e21_V_per_m2": -6.54, "asymmetry": 0.0}, "Au1": {"Vzz_1e21_V_per_m2": 1.47, "asymmetry": 0.0, "Vzz_axis": "along c", "isotope": "197Au", "quadrupole_coupling_size_MHz": 19.4, "highest_NQR_line_MHz": 9.72}, "Au2": {"Vzz_1e21_V_per_m2": 1.11, "asymmetry": 0.0, "Vzz_axis": "along c", "isotope": "197Au", "quadrupole_coupling_size_MHz": 14.7, "highest_NQR_line_MHz": 7.35}}}, "structure": {"cell": {"a": 2.843, "c": 35.481}, "sites": [["Pt", "6c", 0, 0, 0.1985], ["Au", "3a", 0, 0, 0], ["Au", "6c", 0, 0, 0.4022]], "relaxed_in": "r²SCAN", "starting_structure": "a calculated one from the Alexandria database"}, "ground_state": {"method": "r²SCAN", "program": "dft", "energy_above_hull_meV_per_atom": 25, "magnetic_order": "none"}, "notes_on_the_results": {"notes": ["At Au1, a coarser mesh of k-points changes the gradient by 15%.", "By Löwdin's projections in the DFT code, Au1's d orbitals hold 9.77 electrons, and dxy + dx²−y² − (dxz + dyz)/2 − dz² is −0.01, with z along the axis of Vzz; Au2's d orbitals hold 9.75 electrons, and dxy + dx²−y² − (dxz + dyz)/2 − dz² is +0.01, with z along the axis of Vzz. These counts move charge from anions to cations, so they compare only between sites with like neighbours, and to about 0.03 electron. A positive imbalance makes Vzz more positive, but uneven p orbitals, which aren't counted, often outweigh it.", "The gradient at Pt is what is left of large parts that cancel.", "The gradient at Au1 and Au2 is less sure than the known error says. Those of linear gold(I) were 11 to 38% too small, and those of square-planar gold(III) up to 1.9 mm/s off, most of all where the measured one is near zero.", "At Pt, a coarser mesh of k-points may change the gradient by up to a quarter, or by 0.04 × 10²¹ V/m² where it is small.", "The remaining notes are on the crystal's structure and ground state.", "Another structure of this formula, one from Alexandria in space group R-3m too but with its atoms arranged differently, lies 8 meV per atom below the crystal."]}, "run_times": {"this_property": ["r²SCAN single point with electric field gradients (5 atoms, 5,400 k-points): 1.7 min on 4 vCPUs (Intel Xeon).", "r²SCAN single point with electric field gradients on a coarser k-mesh as a check (5 atoms, 2,450 k-points): 29 s on 4 vCPUs (Intel Xeon).", "r²SCAN single point (5 atoms, 1,323 k-points): 13 s on 4 vCPUs (Intel Xeon).", "Together these used 9.5 vCPU-minutes."]}}